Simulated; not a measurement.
{"material": "amorphous As₃₃Se₆₇", "nominal_atomic_percent": {"As": 33.0, "Se": 67.0}, "how_its_cells_were_made": "A learned potential (a NEP) cooled 6 melts of about 100 atoms (starting temperature 1200 K) at 0.7 K/ps, under 0.3 GPa, and another, PET-MAD, annealed them. VASP, in r²SCAN+rVV10 without spin, then relaxed each glass's atoms and volume at 0 K. The melts were cooled under a load, which was chosen to bring six trial glasses near their measured densities. So fast a quench leaves more disorder than a real glass has, and the composition may really crystallise or unmix.", "cell": "Number 1 of 6. One cell's values scatter about the glass's.", "atoms_in_the_cell": {"As": 32, "Se": 65}, "structure": {"method": "A learned potential's quench, last relaxed in r²SCAN+rVV10 by our DFT code.", "cubic_cell_side_angstrom": 14.122, "positions_angstrom": {"As": [[11.89, 7.48, 3.78], [2.25, 13.27, 5.52], [3.87, 9.24, 2.41], [3.7, 10.34, 6.42], [12.93, 13.21, 5.23], [6.26, 2.94, 2.9], [5.08, 1.3, 11.57], [6.43, 12.59, 13.62], [2.14, 5.56, 3.03], [3.75, 4.1, 7.97], [9.78, 7.22, 0.75], [10.34, 6.06, 11.29], [8.96, 2.11, 10.01], [2.64, 8.59, 13.47], [5.1, 6.12, 0.76], [1.15, 3.83, 1.56], [10.84, 0.62, 0.08], [7.55, 7.51, 7.01], [8.54, 10.46, 6.53], [6.61, 4.84, 11.84], [13.19, 3.43, 4.53], [7.06, 12.27, 7.42], [3.26, 4.08, 10.43], [0.82, 12.44, 2.27], [0.8, 5.53, 8.1], [12.53, 9.81, 6.17], [13.16, 9.17, 11.18], [9.69, 3.03, 3.58], [12.7, 12.73, 11.66], [5.02, 6.33, 4.56], [5.81, 0.09, 4.64], [9.37, 10.9, 14.09]], "Se": [[4.84, 3.7, 0.28], [1.91, 1.92, 2.77], [9.5, 11.66, 4.69], [10.47, 13.57, 12.15], [3.03, 6.38, 7.61], [1.54, 3.36, 7.36], [11.86, 3.01, 11.88], [4.62, 9.16, 8.31], [5.99, 10.93, 9.14], [8.7, 9.21, 1.6], [8.37, 2.94, 1.59], [6.95, 6.63, 13.44], [7.05, 9.05, 5.24], [13.54, 13.74, 9.63], [12.87, 1.85, 13.65], [12.24, 11.93, 7.18], [13.37, 11.66, 0.6], [0.21, 5.68, 4.47], [3.86, 0.92, 5.84], [7.14, 0.56, 12.6], [9.63, 0.54, 8.29], [10.1, 4.25, 12.97], [4.72, 5.97, 10.83], [2.92, 12.61, 1.11], [10.2, 3.98, 9.0], [6.89, 2.17, 5.18], [6.67, 5.44, 6.08], [9.87, 0.6, 3.66], [12.12, 7.58, 1.46], [11.67, 4.45, 6.11], [6.56, 6.2, 2.67], [1.95, 10.6, 12.33], [8.11, 5.97, 10.3], [5.47, 0.72, 2.33], [12.25, 3.16, 8.05], [11.8, 3.57, 2.55], [3.72, 4.28, 4.34], [1.2, 9.72, 10.28], [1.65, 9.01, 1.54], [1.15, 5.21, 10.48], [0.44, 0.5, 6.29], [6.88, 3.0, 9.05], [0.76, 1.32, 10.58], [4.77, 9.38, 0.19], [11.64, 10.93, 10.47], [1.82, 0.31, 12.4], [4.02, 11.63, 2.93], [0.39, 10.09, 4.74], [10.21, 8.1, 12.69], [7.6, 10.84, 12.42], [10.33, 8.21, 9.15], [8.71, 12.67, 9.14], [8.15, 12.62, 1.2], [3.77, 13.41, 11.54], [11.37, 0.9, 5.46], [2.59, 3.96, 13.76], [12.65, 7.79, 9.25], [5.49, 1.1, 9.2], [2.37, 11.94, 7.54], [14.05, 0.62, 2.37], [1.99, 8.66, 5.69], [9.87, 6.38, 4.17], [9.97, 7.2, 6.64], [11.25, 10.16, 4.07], [11.63, 12.94, 1.58]]}}, "density": {"method": "The volume that VASP's r²SCAN+rVV10 gave after the learned potential's quench.", "known_error": "It was about 4% under the measured density in 32 chalcogenide glasses and films.", "g_per_cm3": 4.44}, "thermal_conductivity": {"method": "Calculated by the harmonic theory of Allen and Feldman, in r²SCAN+rVV10 without spin, by our plane-wave PAW DFT code. That relaxed the cell's atoms again at its volume, to 0.003 eV/Å, and found its force constants by perturbation theory, at 300 eV and Γ. They were interpolated to 4×4×4 wavevectors, with the long-ranged forces of the Born charges. A mode's diffusivity sums its couplings to the others by the heat flux, and we gave that sum's delta function a Gaussian's standard deviation of 0.37 meV, which is four spacings of the lower half of the modes. The modes have Bose–Einstein statistics, and the structure is frozen at every temperature. Anharmonicity, the long free paths of sound waves, any electrons' heat and a film's interfaces are left out.", "known_error": "It usually reads low, and it failed its check on changes. For about 35 chalcogenide glasses and films at room temperature, it gave a median of about 0.75 of the measured value, and 0.6 to 1.15 for eight in ten. Most bulk selenides read about 0.7, as did Ge₂Sb₂Te₅, the best-measured film, while one laboratory's films and two Te-rich glasses mostly read high. It followed the changes among bulk Ge–Ga–Se glasses, but among like tellurides it did worse than assuming none. Other temperatures are unchecked, and many such glasses soften or crystallise below 600 K.", "at_300_k_w_per_m_k": 0.158, "along_x_y_and_z_at_300_k_w_per_m_k": [0.174, 0.162, 0.139], "by_temperature_w_per_m_k": {"100 K": 0.143, "150 K": 0.152, "200 K": 0.155, "250 K": 0.157, "300 K": 0.158, "400 K": 0.159, "500 K": 0.16, "600 K": 0.16}}, "dielectric_response": {"method": "Perturbation theory in r²SCAN+rVV10 by our DFT code, on one shifted k-point, with the ions' part from the harmonic modes at Γ. One soft mode can dominate that part in a cell.", "known_error": "These weren't checked against measurements, and defect levels in a quenched cell's gap can inflate them. In 99 chalcogenide cells the electronic constant was a median 6% above that of a method in VASP, and the static one 9%. In this cell, the program warned that the k-points may be too few for this response.", "electronic_dielectric_constant": 8.31, "static_dielectric_constant": 12.9, "mean_born_charges_e": {"As": 1.68, "Se": -0.83}}, "run_times": ["r²SCAN+rVV10 relaxation, perturbation theory with a field and Allen–Feldman sums in our DFT code (97 atoms): 1,005 s on 16 vCPUs (AMD EPYC)."]}